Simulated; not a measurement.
{"formula": "CaCuF5", "space_group": "P2_1/c", "property": "refractive index and optical absorption", "method": {"name": "r²SCAN by independent particles, moved to HSE06's gap, without excitons, local fields, phonons or spin–orbit coupling", "program": "dft", "known_error": "We have no test on magnets, and in our tests on 54 other crystals with direct gaps over 1.2 eV, it missed the refractive index measured below the gap by 3% on average."}, "notes": ["The onsets share the error of HSE06's gap. In our tests on 44 magnetic insulators of 3d metals, HSE06 missed the measured gap, mostly an edge of absorption, by 0.7 eV on average, and was usually too wide.", "Coordinates of k are in the reciprocal axes of the conventional cell.", "The remaining notes are on the crystal's structure and ground state.", "r²SCAN can choose the wrong magnetic order, or give one to a crystal that really has none."], "caution": "Some of these results are doubtful; see the notes after them.", "values": {"refractive_index_at_long_wavelengths": 1.61, "electronic_permittivity": 2.6, "refractive_index_at_589_nm": 1.66, "refractive_index_at_589_nm_by_polarisation": {"perpendicular to the bc plane": 1.61, "along b": 1.62, "along c": 1.74}, "birefringence_at_long_wavelengths": 0.1, "birefringence_at_589_nm": 0.135, "abbe_number": 17, "onset_of_direct_absorption_at_1_per_μm_eV": 3.75, "onset_above_band_gap_eV": 0.08, "onset_of_direct_absorption_at_10_per_μm_eV": 4.13, "direct_absorption_at_589_nm_per_μm": 0, "efficiency_of_an_ideal_solar_cell_0.5_μm_thick_by_direct_absorption_percent": 0.4}, "structure": {"cell": {"a": 5.369, "b": 10.007, "c": 7.449, "beta": 109.69}, "sites": [["Ca", "4e", 0.0316, 0.0203, 0.2563], ["Cu", "4e", 0.3875, 0.2457, 0.5979], ["F", "4e", 0.0968, 0.1252, 0.551], ["F", "4e", 0.1467, 0.1119, 0.0063], ["F", "4e", 0.329, 0.6423, 0.3632], ["F", "4e", 0.3616, 0.205, 0.3407], ["F", "4e", 0.3964, 0.6006, 0.8113]], "relaxed_in": "r²SCAN", "starting_structure": "a calculated one from the Materials Project"}, "ground_state": {"method": "r²SCAN", "program": "dft", "energy_above_hull_meV_per_atom": 9, "magnetic_order": "antiferromagnetic"}, "notes_on_the_results": {"notes": ["Every transition is moved up by 2.17 eV, which makes the least direct gap 3.71 eV, as in HSE06. The band gap in HSE06 is 3.67 eV, and without phonons nothing is absorbed between the two.", "The transition across r²SCAN's least direct gap, at the zone-boundary point k = (0, 0, 0.5), is forbidden or nearly so: its Kane energy 2|p|²/m is under 0.01 eV. No transition at that point up to 3.0 eV higher has a mean Kane energy of 1 eV.", "The polarisations' onsets lie close together: their spread, from where one reaches 1 per μm to where all do, is 0.07 eV.", "Up to 11 eV, the mean ε₂, smoothed by 0.1 eV, has 5 peaks, of which the lowest in energy and the most prominent are 2.6 at 4.6 eV, 2.2 at 6.0 eV, 2.4 at 6.4 eV and 2.4 at 7.0 eV.", "The shift exceeds the gap that it corrects, so the strength of the absorption near the edge is uncertain. Where that absorption is strong, the index is uncertain too, even at long wavelengths. In a magnet one shift for all transitions is crude, and those within an ion's own shell, which colour many such crystals, are missing.", "The remaining notes are on the crystal's structure and ground state.", "Without a U, the gap in r²SCAN of a compound with moments on an open d shell can be several times too narrow."]}, "run_times": {"this_property": ["HSE06 single point with band energies (28 atoms, 24 k-points, bands at 5 k-points, spin-polarised): 1.8 min on 16 vCPUs (AMD EPYC).", "r²SCAN single point with independent-particle optics (28 atoms, 108 k-points, 230 bands, k·p interpolation between the k-points, spin-polarised): 4.2 min on 16 vCPUs (Intel Xeon).", "r²SCAN single point with independent-particle optics (28 atoms, 108 k-points, 1 k-point for the optics, 60 empty bands, spin-polarised): 2.8 min on 16 vCPUs (Intel Xeon).", "Together these used 2.3 vCPU-hours."]}}